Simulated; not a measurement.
{"formula": "ScS", "space_group": "P6_3/mmc", "property": "relaxed structure and formation energy", "method": {"name": "r²SCAN", "program": "dft", "known_error": "On compounds other than oxides and halides in our tests, it missed measured formation enthalpies by 0.06 eV per atom and volumes by 1.6% on average. Its competing phases and elements may have used any of our builds. Put on one zero, their energies agreed within 0.13 meV per atom in nine of ten, but about one magnetic run in fifty ended in another state."}, "notes": ["A learned potential took the relaxation's first steps, and DFT finished it. No distortion of lower symmetry was looked for, except any that an order of spins or orbitals brings, so the crystal may be unstable against one.", "The hull is built from a list of measured and predicted phases of these elements, in the same method. Most of those were relaxed by a learned potential and then loosely by DFT, which in a few left the potential's cell as it was.", "In our tests the cohesive energies of 22 transition metals missed by 0.4 eV per atom on average, and a compound carries its elements' errors in proportion.", "The states at the Fermi level are averaged over about 0.1 eV.", "A label such as S1 counts that element's sites, in the structure's order.", "The formation energy is relative to hcp Sc (ferromagnetic in r²SCAN, unlike the real metal; the moments lower that metal by about 40 meV per Sc atom) and orthorhombic S₈."], "values": {"formation_energy_eV_per_atom": -2.123, "energy_above_hull_meV_per_atom": 0, "cohesive_energy_eV_per_atom": 5.61, "band_gap_eV": 0.0, "states_at_fermi_level_per_eV_per_atom": 0.39, "unenhanced_sommerfeld_coefficient_mJ_per_K2_per_mol_of_atoms": 0.93, "density_g_per_cm3": 3.6, "volume_Å3_per_atom": 17.75, "magnetic_order": "none", "dimensions_of_bonding": 3, "is_polar": false, "nearest_neighbours_Å": {"Sc–S": 2.55}, "neighbours": {"Sc": "6 S (3 at 2.55 and 3 at 2.67 Å) and 10 Sc (1 at 3.30, 3 at 3.57 and 6 at 3.64 Å) [ScS₆ octahedron]", "S1": "6 Sc at 2.55 Å", "S2": "6 Sc at 2.67 Å"}, "lowest_mixture_of_other_formulas": [{"formula": "Sc5S6", "space_group": "C2/m", "share_of_atoms": 0.5, "formation_energy_eV_per_atom": -2.213, "structure_is_from": "Alexandria"}, {"formula": "Sc6S5", "space_group": "C2/m", "share_of_atoms": 0.5, "formation_energy_eV_per_atom": -1.926, "structure_is_from": "Alexandria"}], "energy_above_that_mixture_meV_per_atom": -54}, "measured": ["Measured on ScS (Fm-3m): Sommerfeld coefficient 2.58 mJ/(K² mol of atoms) (below 9 K, from the specific heat, on a polycrystal).", "Measured on ScS (Fm-3m): band gap 0 eV (metallic, no gap).", "Measured on ScS (Fm-3m): band gap 0 eV (a metal, no gap).", "Measured on ScS (Fm-3m): density 3.59 g/cm³ (pycnometry).", "Measured on ScS (Fm-3m): density 3.66 g/cm³ (x-ray).", "Measured on ScS (NaCl type, Fm-3m): density 3.66 g/cm³ (298 K).", "Measured on ScS (NaCl type, Fm-3m): formation enthalpy -413 kJ/mol, or -2.14 eV/atom (298 K).", "Measured on ScS (NaCl type, Fm-3m): formation enthalpy -413 kJ/mol (298 K).", "Measured on ScS (Fm-3m): volume 17.23 Å³/atom (diffraction)."], "structure": {"cell": {"a": 3.641, "c": 12.365}, "sites": [["Sc", "4f", "1/3", "2/3", 0.6165], ["S", "2a", 0, 0, 0], ["S", "2c", "1/3", "2/3", 0.25]], "relaxed_in": "r²SCAN", "before_relaxation": {"source": "a calculated one from the Open Quantum Materials Database", "space_group": "P6_3/mmc", "cell": {"a": 3.642, "c": 12.384}, "sites": [["Sc", "4f", "1/3", "2/3", 0.616], ["S", "2a", 0, 0, 0], ["S", "2c", "1/3", "2/3", 0.25]]}}, "notes_on_the_results": {"notes": ["Through its 6 S, Sc shares a face with 1 Sc, edges with 9 Sc, and corners with 9 Sc (Sc–S–Sc 134 to 180°).", "Another structure of this formula, one from the Materials Project in space group Fm-3m, lies 16 meV per atom above the crystal.", "The relaxed crystal is itself among the listed phases, one built by analogy with a form of ScTe.", "No lower state came from starting with parallel spins."]}, "run_times": {"relaxation_and_ground_state": ["The learned potential PET-MAD, first guess at the structure, which DFT may not use (8 atoms): 14 s on 4 vCPUs (Intel Xeon).", "r²SCAN single point, 5 runs (8 atoms): from 5 s (300 k-points, spin-polarised, light settings) to 13 s (784 k-points) on 4 vCPUs (AMD EPYC), summing to 43 s.", "r²SCAN relaxation (8 atoms, 300 k-points, 5 steps): 10 s on 4 vCPUs (AMD EPYC).", "r²SCAN single point with band energies (8 atoms, 484 k-points, bands at 148 k-points): 10 s on 4 vCPUs (AMD EPYC).", "Together these used 5.1 vCPU-minutes."]}}